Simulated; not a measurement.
{"formula": "MgGa2Al3", "space_group": "C2/m", "property": "Bader charges", "method": {"name": "r²SCAN, with Bader's analysis of the density", "program": "our DFT code", "known_error": "In our tests on over 100 crystals, our DFT code's and VASP's mean charges of an element differed by 0.01 e in the median, and by about 0.3 e at most, in perchlorates, where our DFT code's match a calculation with all the electrons."}, "notes": ["Sites are numbered by element in the order of the structure's list, and are given only where an element's atoms differ by 0.05 e or more.", "A Bader charge is not an oxidation state: in a salt it's usually smaller, and in an alloy it also counts how the atoms share the space.", "Our own script averages the atoms' charges, and gives any maximum of the density on a bond between two like atoms of a non-metal or metalloid to those atoms.", "Electrons between the atoms, as in an electride, count as an atom's unless the density has a maximum there."], "values": {"mean_charges_e": {"Mg": 1.53, "Ga": -1.16, "Al": 0.26}, "charges_of_unlike_sites_e": {"Ga1": -1.03, "Ga2": -1.29, "Al1": 0.32, "Al2": 0.16, "Al3": 0.3}, "mean_basin_volumes_Å3": {"Mg": 6.5, "Ga": 24.7, "Al": 16.1}}, "structure": {"cell": {"a": 17.706, "b": 2.955, "c": 9.253, "beta": 120.49}, "sites": [["Mg", "4i", 0.125, 0, 0.0198], ["Ga", "4i", 0.209, 0, 0.8242], ["Ga", "4i", 0.4641, 0, 0.8278], ["Al", "4i", 0.1057, 0, 0.4706], ["Al", "4i", 0.2902, 0, 0.6431], ["Al", "4i", 0.4429, 0, 0.3268]], "relaxed_in": "r²SCAN", "starting_structure": "a calculated one from the Alexandria database"}, "ground_state": {"method": "r²SCAN", "program": "our DFT code", "energy_above_hull_meV_per_atom": 98, "magnetic_order": "none"}, "run_times": {"this_property": ["Our DFT code, r²SCAN single point with Bader charges (12 atoms, 432 k-points): 13 s on 16 vCPUs (AMD EPYC)."]}}